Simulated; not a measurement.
{"material": "ZrS₃ on InSe", "family": "stacked monolayers of unlike semiconductors", "design": {"first": "InSe", "second": "ZrS3"}, "what": "The band offsets of one monolayer on another. The barrier for an electron is the second sheet's conduction edge less the first's, and for a hole the first's valence edge less the second's. Where a sheet's two faces are of different elements, the one named last faces the other sheet. A polar sheet's free structure may be given either way up. No sheet's stability was tested. Structures are Cartesian, in Å.", "method": "Each free sheet is relaxed in r²SCAN+rVV10 within its structure type, after a rough relaxation in PBEsol. Its band edges against the vacuum are HSE06's, with r²SCAN's shift by spin–orbit coupling. A slightly strained common cell, relaxed in r²SCAN+rVV10, adds the dipole that joining makes. It stands for a twisted or incommensurate stack, on which the spacing and binding depend. The sheets' mixing of states and screening of each other are left out, as are excitons, and an alloy is one ordered cell. All is in VASP, without spin polarisation.", "check_against_measurements": {"summary": "No barrier for electrons was scored against a measurement in this family. Five between dichalcogenides of Mo, W or Pt were missed by 0.07 eV on average (Baranowski 2017, Li 2021, Catanzaro 2023, Zhao 2024, Zhang 2025). The one that was found for another sheet, from MoS₂ into BN, is converted from two measurements for holes that disagree (Xing 2020, Huberich 2026), and the calculation is 1.3 eV under their mean. The barrier for holes failed its check, mostly through doubtful measurements that it missed by up to 2.8 eV, as from WSe₂ into SnS₂ (Zribi 2019). It was 0.4 to 0.5 eV too small into BN from three dichalcogenides (Ulstrup 2019, Sushko 2020, Magorrian 2022), and 0.4 too large from MoSe₂ into PbI₂ (Xiao 2020). From WS₂ into GaS it is 0.97 eV, against 0.58 for stoichiometric GaS and 0.92 for a sulphur-poor film (Lu 2021). The least change below is a guess from those misses. No binding energy was checked.", "properties": {"barrier for electrons": {"bar": "unchecked", "least_change_taken_as_resolved": "0.6 eV"}}, "failed": {"barrier for holes": "an error in a change of 1.12 eV, against a bar of 0.35 and 1.07 for predicting no change, mostly through three doubtful measurements among nine"}}, "caution": "Some of these results are doubtful; see the notes after them.", "first": {"name": "InSe", "formula": "InSe", "structure_type": "like GaSe, with pairs of bonded cations", "edges_against_the_facing_vacuum_eV": {"r2SCAN": {"valence": -6.247, "conduction": -4.191}, "HSE06": {"valence": -6.51, "conduction": -4.098}, "HSE06_with_spin_orbit_shift": {"valence": -6.481, "conduction": -4.092}}, "edges_in_this_cell's_zone": ["0.26 Å⁻¹ from Γ", "Γ"], "gap_eV": 2.388, "least_direct_gap_eV": 2.426, "vacuum_rise_from_far_to_facing_side_eV": 0.0, "before_relaxing": {"symbols": ["Se", "In", "In", "Se"], "cell": [[4.0348, 0.0, 0.0], [-2.0174, 3.494239, 0.0], [0.0, 0.0, 19.238218]], "positions": [[0.0, 2.329493, 7.0], [0.0, 0.0, 8.199109], [0.0, 0.0, 11.039109], [0.0, 2.329493, 12.238218]]}, "relaxed": {"symbols": ["Se", "In", "In", "Se"], "cell": [[4.011502, 0.0, 0.0], [-2.005751, 3.474063, 0.0], [0.0, 0.0, 19.338105]], "positions": [[-0.0, 2.316042, 7.0], [-0.0, 0.0, 8.276036], [-0.0, 0.0, 11.062069], [-0.0, 2.316042, 12.338105]]}}, "second": {"name": "ZrS3", "formula": "ZrS3", "structure_type": "chains of trigonal prisms, like ZrSe₃", "edges_against_the_facing_vacuum_eV": {"r2SCAN": {"valence": -6.283, "conduction": -4.78}, "HSE06": {"valence": -6.617, "conduction": -4.6}, "HSE06_with_spin_orbit_shift": {"valence": -6.613, "conduction": -4.6}}, "edges_in_this_cell's_zone": ["0.24 Å⁻¹ from Γ", "Γ"], "gap_eV": 2.013, "least_direct_gap_eV": 2.033, "vacuum_rise_from_far_to_facing_side_eV": -0.0, "before_relaxing": {"symbols": ["Zr", "Zr", "S", "S", "S", "S", "S", "S"], "cell": [[3.676942, 0.0, 0.0], [0.0, 5.219255, 0.0], [0.0, 0.0, 19.914611]], "positions": [[2.757707, 0.743109, 11.330891], [0.919236, 3.323566, 8.58372], [0.919236, 4.903999, 12.865038], [0.919236, 0.728393, 9.471279], [2.757707, 3.338282, 10.443332], [0.919236, 1.761316, 12.914611], [2.757707, 2.305359, 7.0], [2.757707, 4.381931, 7.049573]]}, "relaxed": {"symbols": ["Zr", "Zr", "S", "S", "S", "S", "S", "S"], "cell": [[3.635424, 0.0, 0.0], [0.0, 5.155382, 0.0], [0.0, 0.0, 19.916545]], "positions": [[2.726569, 0.718008, 11.340712], [0.908857, 3.298899, 8.575833], [0.908857, 4.837023, 12.907882], [0.908857, 0.720564, 9.472277], [2.726569, 3.296344, 10.444268], [0.908857, 1.74495, 12.916545], [2.726569, 2.271957, 7.0], [2.726569, 4.335267, 7.008663]]}}, "alignment": "type II, with electrons in ZrS₃ and holes in InSe, 1.88 eV apart", "barriers_from_first_into_second_eV": {"electron": -0.508, "hole": 0.133}, "stack": {"principal_strains": [[0.0166, -0.0117], [0.0122, -0.0159]], "spacing_A": 3.429, "rigid_binding_meV_per_A2": 13.87, "rise_of_second_sheet_by_the_dipole_eV": -0.001, "before_relaxing": {"symbols": ["Se", "In", "In", "Se", "Se", "In", "In", "Se", "Se", "In", "In", "Se", "Se", "In", "In", "Se", "Se", "In", "In", "Se", "Se", "In", "In", "Se", "Se", "In", "In", "Se", "Se", "In", "In", "Se", "Se", "In", "In", "Se", "Se", "In", "In", "Se", "Se", "In", "In", "Se", "Se", "In", "In", "Se", "Zr", "Zr", "S", "S", "S", "S", "S", "S", "Zr", "Zr", "S", "S", "S", "S", "S", "S", "Zr", "Zr", "S", "S", "S", "S", "S", "S", "Zr", "Zr", "S", "S", "S", "S", "S", "S", "Zr", "Zr", "S", "S", "S", "S", "S", "S", "Zr", "Zr", "S", "S", "S", "S", "S", "S", "Zr", "Zr", "S", "S", "S", "S", "S", "S", "Zr", "Zr", "S", "S", "S", "S", "S", "S", "Zr", "Zr", "S", "S", "S", "S", "S", "S"], "cell": [[10.760851, 0.0, 0.0], [3.337711, 15.614285, 0.0], [0.0, 0.0, 28.59365]], "positions": [[10.965548, 12.144444, 7.0], [10.233468, 14.313094, 8.276036], [10.233468, 14.313094, 11.062069], [10.965548, 12.144444, 12.338105], [7.100455, 10.843253, 7.0], [6.368376, 13.011904, 8.276036], [6.368376, 13.011904, 11.062069], [7.100455, 10.843253, 12.338105], [10.13112, 8.240872, 7.0], [9.399041, 10.409523, 8.276036], [9.399041, 10.409523, 11.062069], [10.13112, 8.240872, 12.338105], [3.235362, 9.542063, 7.0], [2.503283, 11.710713, 8.276036], [2.503283, 11.710713, 11.062069], [3.235362, 9.542063, 12.338105], [6.266027, 6.939682, 7.0], [5.533948, 9.108333, 8.276036], [5.533948, 9.108333, 11.062069], [6.266027, 6.939682, 12.338105], [9.296692, 4.337301, 7.0], [8.564613, 6.505952, 8.276036], [8.564613, 6.505952, 11.062069], [9.296692, 4.337301, 12.338105], [2.400934, 5.638492, 7.0], [1.668855, 7.807142, 8.276036], [1.668855, 7.807142, 11.062069], [2.400934, 5.638492, 12.338105], [5.4316, 3.036111, 7.0], [4.69952, 5.204762, 8.276036], [4.69952, 5.204762, 11.062069], [5.4316, 3.036111, 12.338105], [8.462265, 0.43373, 7.0], [7.730185, 2.602381, 8.276036], [7.730185, 2.602381, 11.062069], [8.462265, 0.43373, 12.338105], [1.566507, 1.734921, 7.0], [0.834428, 3.903571, 8.276036], [0.834428, 3.903571, 11.062069], [1.566507, 1.734921, 12.338105], [7.934882, 14.746824, 7.0], [3.865093, 1.30119, 8.276036], [3.865093, 1.30119, 11.062069], [7.934882, 14.746824, 12.338105], [4.06979, 13.445634, 7.0], [0.0, 0.0, 8.276036], [0.0, 0.0, 11.062069], [4.06979, 13.445634, 12.338105], [8.226048, 9.854638, 17.252938], [10.061115, 7.249026, 20.017817], [10.085902, 5.69617, 15.685768], [10.019564, 9.852057, 19.121373], [8.267598, 7.251606, 18.149382], [10.036072, 8.81786, 15.677105], [8.25109, 8.285805, 21.59365], [8.284341, 6.202732, 21.584987], [8.309128, 4.649876, 17.252938], [10.144194, 2.044265, 20.017817], [10.168982, 0.491408, 15.685768], [10.102644, 4.647296, 19.121373], [8.350678, 2.046844, 18.149382], [10.119152, 3.613098, 15.677105], [8.33417, 3.081043, 21.59365], [8.367421, 0.99797, 21.584987], [4.639098, 9.854638, 17.252938], [6.474164, 7.249026, 20.017817], [6.498952, 5.69617, 15.685768], [6.432614, 9.852057, 19.121373], [4.680648, 7.251606, 18.149382], [6.449122, 8.81786, 15.677105], [4.66414, 8.285805, 21.59365], [4.697391, 6.202732, 21.584987], [4.722178, 4.649876, 17.252938], [6.557244, 2.044265, 20.017817], [6.582031, 0.491408, 15.685768], [6.515694, 4.647296, 19.121373], [4.763728, 2.046844, 18.149382], [6.532202, 3.613098, 15.677105], [4.74722, 3.081043, 21.59365], [4.78047, 0.99797, 21.584987], [8.142968, 15.059399, 17.252938], [9.978035, 12.453788, 20.017817], [10.002822, 10.900931, 15.685768], [9.936484, 15.056819, 19.121373], [8.184518, 12.456367, 18.149382], [9.952993, 14.022621, 15.677105], [8.16801, 13.490566, 21.59365], [8.201261, 11.407493, 21.584987], [11.812998, 9.854638, 17.252938], [2.887214, 7.249026, 20.017817], [2.912001, 5.69617, 15.685768], [2.845664, 9.852057, 19.121373], [11.854549, 7.251606, 18.149382], [2.862172, 8.81786, 15.677105], [11.83804, 8.285805, 21.59365], [11.871291, 6.202732, 21.584987], [11.896078, 4.649876, 17.252938], [2.970294, 2.044265, 20.017817], [2.995081, 0.491408, 15.685768], [2.928744, 4.647296, 19.121373], [1.176778, 2.046844, 18.149382], [2.945252, 3.613098, 15.677105], [1.16027, 3.081043, 21.59365], [1.19352, 0.99797, 21.584987], [4.556018, 15.059399, 17.252938], [6.391085, 12.453788, 20.017817], [6.415872, 10.900931, 15.685768], [6.349534, 15.056819, 19.121373], [4.597568, 12.456367, 18.149382], [6.366042, 14.022621, 15.677105], [4.58106, 13.490566, 21.59365], [4.614311, 11.407493, 21.584987], [11.729918, 15.059399, 17.252938], [13.564985, 12.453788, 20.017817], [2.828922, 10.900931, 15.685768], [13.523435, 15.056819, 19.121373], [11.771469, 12.456367, 18.149382], [13.539943, 14.022621, 15.677105], [11.75496, 13.490566, 21.59365], [11.788211, 11.407493, 21.584987]]}, "relaxed": {"symbols": ["Se", "In", "In", "Se", "Se", "In", "In", "Se", "Se", "In", "In", "Se", "Se", "In", "In", "Se", "Se", "In", "In", "Se", "Se", "In", "In", "Se", "Se", "In", "In", "Se", "Se", "In", "In", "Se", "Se", "In", "In", "Se", "Se", "In", "In", "Se", "Se", "In", "In", "Se", "Se", "In", "In", "Se", "Zr", "Zr", "S", "S", "S", "S", "S", "S", "Zr", "Zr", "S", "S", "S", "S", "S", "S", "Zr", "Zr", "S", "S", "S", "S", "S", "S", "Zr", "Zr", "S", "S", "S", "S", "S", "S", "Zr", "Zr", "S", "S", "S", "S", "S", "S", "Zr", "Zr", "S", "S", "S", "S", "S", "S", "Zr", "Zr", "S", "S", "S", "S", "S", "S", "Zr", "Zr", "S", "S", "S", "S", "S", "S", "Zr", "Zr", "S", "S", "S", "S", "S", "S"], "cell": [[10.760851, 0.0, 0.0], [3.337711, 15.614285, 0.0], [0.0, 0.0, 28.690737]], "positions": [[10.969743, 12.134786, 7.000246], [10.228744, 14.324517, 8.275355], [10.229719, 14.325344, 11.065904], [10.974596, 12.134119, 12.340712], [7.106303, 10.832349, 7.000891], [6.366016, 13.023524, 8.275074], [6.365566, 13.029153, 11.065493], [7.113846, 10.830194, 12.325434], [10.134832, 8.230181, 7.000602], [9.395566, 10.421761, 8.272991], [9.400503, 10.424748, 11.057664], [10.135934, 8.226681, 12.321234], [3.240949, 9.531987, 7.001086], [13.260763, 11.723379, 8.273816], [13.257591, 11.72789, 11.061838], [3.244848, 9.5316, 12.317607], [6.270264, 6.9282, 7.0], [5.530741, 9.120178, 8.271975], [5.535349, 9.121122, 11.055274], [6.267177, 6.932655, 12.330947], [9.299543, 4.326073, 7.000847], [8.559149, 6.517618, 8.272014], [8.555518, 6.517598, 11.055619], [9.291554, 4.32905, 12.328794], [2.406282, 5.626036, 7.002481], [12.426987, 7.819425, 8.271102], [12.424576, 7.817279, 11.054961], [2.398674, 5.62492, 12.32251], [5.4364, 3.023695, 7.00212], [4.696341, 5.216019, 8.27333], [4.697219, 5.216262, 11.060138], [5.429368, 3.025337, 12.339125], [8.466659, 0.422935, 7.002032], [7.725424, 2.613324, 8.275296], [7.721747, 2.610776, 11.066003], [8.464891, 0.419993, 12.344696], [1.571856, 1.723269, 7.002458], [0.829381, 3.914904, 8.273344], [0.82621, 3.908276, 11.061523], [1.56604, 1.724602, 12.348612], [7.940218, 14.73575, 7.00096], [3.861159, 1.311754, 8.275623], [3.856107, 1.314617, 11.067516], [7.942227, 14.738391, 12.343607], [4.076319, 13.435038, 7.002417], [-0.003305, 0.011454, 8.275974], [-0.004641, 0.010439, 11.068974], [4.080735, 13.431335, 12.341966], [8.221809, 9.855796, 17.353247], [10.059909, 7.251161, 20.100324], [10.102389, 5.679787, 15.753509], [10.017334, 9.854699, 19.228477], [8.26691, 7.251541, 18.222291], [10.021214, 8.81801, 15.791177], [8.258607, 8.278074, 21.690209], [8.274499, 6.212845, 21.682036], [8.313356, 4.651381, 17.350225], [10.144533, 2.044167, 20.101405], [10.187859, 0.480357, 15.756632], [10.105053, 4.648928, 19.228042], [8.352175, 2.046932, 18.221194], [10.111938, 3.615702, 15.769288], [8.344778, 3.07271, 21.687432], [8.355054, 1.008192, 21.683524], [4.636031, 9.851578, 17.349799], [6.473884, 7.24758, 20.100956], [6.513937, 5.682957, 15.769989], [6.43037, 9.849994, 19.229629], [4.682409, 7.249313, 18.222772], [6.437237, 8.835157, 15.744083], [4.676899, 8.278086, 21.687494], [4.683704, 6.213719, 21.682756], [4.725783, 4.643833, 17.349383], [6.557133, 2.043091, 20.098816], [6.585811, 0.481421, 15.755302], [6.516073, 4.647512, 19.227332], [4.763578, 2.044813, 18.221042], [6.532443, 3.618461, 15.765836], [4.760122, 3.072115, 21.689351], [4.766352, 1.008166, 21.682116], [8.141951, 15.055061, 17.342142], [9.97969, 12.454317, 20.100017], [10.004846, 10.88207, 15.755314], [9.937739, 15.056728, 19.220875], [8.184016, 12.458905, 18.221809], [9.943915, 14.030316, 15.747277], [8.181668, 13.484109, 21.68821], [8.187673, 11.419479, 21.681176], [11.810494, 9.859248, 17.351336], [2.88643, 7.249575, 20.0996], [2.930681, 5.691049, 15.794777], [2.846184, 9.853576, 19.228104], [11.853171, 7.251452, 18.222739], [2.844532, 8.820842, 15.77374], [11.849512, 8.278667, 21.690142], [11.857103, 6.214107, 21.682025], [1.138032, 4.647524, 17.348113], [2.969896, 2.045825, 20.100289], [3.013671, 0.477613, 15.758399], [2.927938, 4.644783, 19.225547], [1.176354, 2.046123, 18.220841], [2.937041, 3.626798, 15.740707], [1.171745, 3.073663, 21.690737], [1.183788, 1.009143, 21.681559], [4.55554, 15.057403, 17.343894], [6.391355, 12.455402, 20.100274], [6.420854, 10.899019, 15.791691], [6.350092, 15.057508, 19.222251], [4.597199, 12.456116, 18.220568], [6.350438, 14.02691, 15.750669], [4.591857, 13.484289, 21.687112], [4.605836, 11.419339, 21.683584], [11.72867, 15.064944, 17.342611], [2.805377, 12.45209, 20.099323], [2.839032, 10.885467, 15.756748], [13.522207, 15.056646, 19.222982], [11.772658, 12.4578, 18.220963], [13.514564, 14.030064, 15.761524], [11.77096, 13.482046, 21.687947], [11.775476, 11.418195, 21.684133]]}}, "notes_on_the_results": {"warnings": ["One barrier is too near zero for this method to settle the type of alignment."]}, "run_times": ["r²SCAN+rVV10 relaxation of a free sheet in VASP, on 8×8 k-points (4 atoms): 367 s on 16 vCPUs (AMD EPYC).", "r²SCAN and HSE06 bands of a free sheet in VASP, on 12×12 k-points (4 atoms): 353 s on 16 vCPUs (AMD EPYC).", "r²SCAN bands of a free sheet with spin–orbit coupling in VASP, on 24×24 k-points (4 atoms): 667 s on 16 vCPUs (AMD EPYC).", "r²SCAN+rVV10 relaxation of a free sheet in VASP, on 9×6 k-points (8 atoms): 1,529 s on 16 vCPUs (AMD EPYC).", "r²SCAN and HSE06 bands of a free sheet in VASP, on 14×10 k-points (8 atoms): 818 s on 60 vCPUs (Intel Xeon).", "r²SCAN bands of a free sheet with spin–orbit coupling in VASP, on 14×10 k-points (8 atoms): 204 s on 60 vCPUs (Intel Xeon).", "r²SCAN+rVV10 search for the stack's spacing in VASP, on 2×2 k-points (120 atoms): 2,545 s on 60 vCPUs (Intel Xeon).", "r²SCAN+rVV10 relaxation of the stack in VASP, on 2×2 k-points (120 atoms): 3,307 s on 60 vCPUs (Intel Xeon).", "r²SCAN+rVV10 energy and dipole of the stack in VASP, on 2×2 k-points (120 atoms): 1,712 s on 60 vCPUs (Intel Xeon).", "r²SCAN+rVV10 energy and dipole of the stack's lower sheet in VASP, on 2×2 k-points (48 atoms): 788 s on 60 vCPUs (AMD EPYC).", "r²SCAN+rVV10 energy and dipole of the stack's upper sheet in VASP, on 2×2 k-points (72 atoms): 1,017 s on 60 vCPUs (AMD EPYC)."]}